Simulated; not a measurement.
{"formula": "Ba5Ga4Se10", "space_group": "Fmm2", "property": "electronic permittivity and Born charges", "method": {"name": "HSE06 perturbation theory, with the ions held, on the structure from r²SCAN+rVV10", "program": "dft", "known_error": "In our tests of HSE06 on 19 crystals without moments, the electronic permittivity was typically 2% from the measured one, and at worst 35% too low."}, "notes": ["The indices and the reflectance, at normal incidence, hold well below the gap and above the vibrations, and the polarisability is by Clausius and Mossotti's relation. A single permittivity is a mean over directions, and the single index and the reflectance follow from the mean electronic permittivity. The principal indices are listed lowest first, and the birefringence is their spread.", "Tensors have x along a and y in the plane of a and b, and a Born tensor is that of the atom at its site's listed position, with a row for each direction of the field. An element's sites are numbered in the structure's order.", "The structure's stability wasn't tested in HSE06.", "The remaining notes are on the crystal's structure and ground state.", "The gap in r²SCAN+rVV10 is typically 20 to 30% too narrow, by our tests."], "structure": {"cell": {"a": 12.485, "b": 14.039, "c": 12.271}, "sites": [["Ba", "4a", 0, 0, 0], ["Ba", "8b", 0.25, 0.25, 0.099], ["Ba", "8d", 0.1443, 0, 0.3519], ["Ga", "8c", 0, 0.2509, 0.3438], ["Ga", "8d", 0.098, 0, 0.716], ["Se", "8c", 0, 0.1472, 0.1922], ["Se", "8c", 0, 0.1534, 0.4996], ["Se", "8d", 0.2465, 0, 0.5972], ["Se", "16e", 0.1524, 0.1416, 0.8372]], "relaxed_in": "r²SCAN+rVV10", "starting_structure": "a calculated one from the Materials Project"}, "values": {"electronic_permittivity": 6.06, "refractive_index": 2.46, "principal_refractive_indices": [2.436, 2.437, 2.51], "birefringence": 0.074, "reflectance_below_the_gap": 0.178, "electronic_polarisability_Å3_per_formula_unit": 80.6, "electronic_permittivity_tensor": [[5.94, 0, 0], [0, 6.3, 0], [0, 0, 5.94]], "born_charges_e": [{"site": "Ba1", "mean": 3.0, "tensor": [[2.86, 0, 0], [0, 2.49, 0], [0, 0, 3.65]]}, {"site": "Ba2", "mean": 2.94, "tensor": [[3.02, -0.33, 0], [-0.03, 3.01, 0], [0, 0, 2.8]]}, {"site": "Ba3", "mean": 2.58, "tensor": [[2.89, 0, -0.36], [0, 2.45, 0], [0.02, 0, 2.41]]}, {"site": "Ga1", "mean": 2.56, "tensor": [[1.97, 0, 0], [0, 3.48, 0.03], [0, -0.25, 2.23]]}, {"site": "Ga2", "mean": 2.13, "tensor": [[1.82, 0, -0.31], [0, 2.43, 0], [-0.03, 0, 2.15]]}, {"site": "Se1", "mean": -2.33, "tensor": [[-1.94, 0, 0], [0, -2.49, -0.7], [0, -0.43, -2.56]]}, {"site": "Se2", "mean": -2.17, "tensor": [[-1.88, 0, 0], [0, -2.31, 0.31], [0, 0.32, -2.32]]}, {"site": "Se3", "mean": -2.37, "tensor": [[-2.66, 0, 0.67], [0, -1.96, 0], [0.5, 0, -2.49]]}, {"site": "Se4", "mean": -2.42, "tensor": [[-2.32, 0.28, -0.12], [0.32, -2.92, -0.49], [-0.04, -0.39, -2.02]]}]}, "ground_state": {"method": "r²SCAN+rVV10", "program": "dft", "energy_above_hull_meV_per_atom": 2, "magnetic_order": "none"}, "run_times": {"this_property": ["HSE06 single point (19 atoms, 2×2×2 k-mesh): 16 s on 16 vCPUs (AMD EPYC).", "HSE06 DFPT permittivity and Born charges with their ground state (19 atoms, 2×2×2 k-mesh, further k-points of its own for the field's response): 2.3 min on 32 vCPUs (Intel Xeon).", "Together these used 79 vCPU-minutes."]}}